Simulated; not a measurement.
{"formula": "Ga2Te5", "space_group": "Cmc2_1", "property": "spin–orbit splittings at the band edges", "method": {"name": "r²SCAN with spin–orbit coupling", "program": "dft", "known_error": "In our tests on 11 semiconductors with no atom heavier than tellurium, r²SCAN's split-off energies were typically 5% under the measured ones (in Carrier and Wei, arXiv:cond-mat/0403409), while its gaps are usually too narrow, and its spin splittings have had only one test against measurement (Sakano et al., arXiv:1205.3005)."}, "notes": ["The bands, and so the gap, were made self-consistent with spin–orbit coupling, with no atom moved.", "The ground state's gap with the coupling is from another run, whose band edges were sought in another way.", "Coordinates of k are in the reciprocal axes of the conventional cell.", "The remaining notes are on the crystal's structure and ground state.", "Without spin–orbit coupling, a narrow gap in r²SCAN+rVV10 of a compound of Sb, Te, Hg or Tl can be too wide as well as too narrow."], "caution": "The crystal's structure or ground state is in some doubt; see the notes after the results.", "structure": {"cell": {"a": 4.163, "b": 16.073, "c": 13.551}, "sites": [["Ga", "4a", 0, 0.0042, 0], ["Ga", "4a", 0, 0.3868, 0.343], ["Te", "4a", 0, 0.014, 0.802], ["Te", "4a", 0, 0.1442, 0.5707], ["Te", "4a", 0, 0.239, 0.2692], ["Te", "4a", 0, 0.3083, 0.9193], ["Te", "4a", 0, 0.3969, 0.5416]], "relaxed_in": "r²SCAN+rVV10", "starting_structure": "a guess, made by putting other elements into another crystal's structure, and relaxing or resizing it with learned potentials"}, "values": {"r²SCAN_gap_without_the_coupling_eV": 0.96, "r²SCAN_gap_with_the_coupling_eV": 0.86, "valence_top_at": "near k = (0.03, 1, 0)", "conduction_bottom_at": "near k = (0, 0.96, 0)", "valence_spin_splitting_meV": 97, "valence_spin_splitting_coefficient_α_eV_Å": 1.4, "conduction_spin_splitting_meV": 7, "conduction_spin_splitting_coefficient_α_eV_Å": 0.22}, "measured": ["Measured on Ga2Te5 (I4/m): smallest direct gap 1.36 eV (film, optical absorption corrected for scattering)."], "ground_state": {"method": "r²SCAN+rVV10", "program": "dft", "energy_above_hull_meV_per_atom": 8, "magnetic_order": "none"}, "notes_on_the_results": {"notes": ["Without the coupling, neither edge is a threefold level that lies clear of the other bands, so no split-off energy is given.", "Spins at the valence edge: the band's two branches lie 97 meV apart. The edge lies 0.042 Å⁻¹ from the zone-boundary point k = (0, 1, 0), where time reversal makes them meet, and 40 meV higher than the band there. Near that point they part by 2αk, with a linear coefficient α of 1.42 eV Å along [1 0 0], 0.58 along [0 1 0], and next to nothing at right angles to both. The spins keep mostly to one axis, along [0 1 0]. Their component along it makes up 90% of their squared length, with each direction of k weighted by its splitting squared. But the spin–orbit field that splits the branches keeps less to one axis than the spins do, since they follow it more fully along some axes than along others. The field's share, which is the largest α² over the sum of α² along α's three principal axes, is 86%, and counts as the overall share. Rashba's pattern makes up 20% of the spins' squared length, with the same weights.", "Spins at the conduction edge: the band's two branches lie 6.8 meV apart. The edge lies 0.016 Å⁻¹ from the zone-boundary point k = (0, 1, 0), where time reversal makes them meet, and 1.8 meV lower than the band there. Near that point they part by 2αk, with a linear coefficient α of 0.22 eV Å across [0 0 1] and next to nothing along it. The spins circle round the point at right angles to k, in Rashba's pattern. Their component along any one axis makes up at most 76% of their squared length, with each direction of k weighted by its splitting squared. But the spin–orbit field that splits the branches keeps less to one axis than the spins do, since they follow it more fully along some axes than along others. The field's share, which is the largest α² over the sum of α² along α's three principal axes, is 57%, and counts as the overall share. Rashba's pattern makes up 93% of the spins' squared length, with the same weights.", "The remaining notes are on the crystal's structure and ground state.", "The crystal lies 8 meV per atom above another structure of this formula, one from the Materials Project in space group I4/m."]}, "run_times": {"this_property": ["r²SCAN single point, 2 runs (14 atoms): 18 s (24 k-points) and 36 s (96 k-points) on 4 vCPUs (AMD EPYC).", "r²SCAN single point with band energies, 2 runs (14 atoms, 24 k-points): 16 s (bands at 34 k-points) and 19 s (bands at 52 k-points) on 16 vCPUs (AMD EPYC).", "r²SCAN+SOC single point with band energies (14 atoms, 24 k-points, with a search for the band edges over many further k-points): 1.8 min on 16 vCPUs (AMD EPYC).", "Together these used 41 vCPU-minutes."]}}